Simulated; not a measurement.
{"formula": "Sc4ZnSnN2", "space_group": "P-6m2", "property": "electric field gradients and quadrupole couplings", "method": {"name": "r²SCAN", "program": "dft", "known_error": "In our tests on 74 crystals, 83 quadrupole couplings of various elements lay typically 10% from the measured ones, and within 25% four times in five, though small ones can be far off."}, "notes": ["The gradients are for atoms at rest. Vzz is the tensor's principal value of largest size. A coupling is the size of eQVzz/h, for the isotope's tabulated quadrupole moment Q (Stone, IAEA, INDC(NDS)-0833, 2021). A site's number counts its element's sites in the structure's order.", "Spin–orbit coupling is left out, which can move the gradients at and beside Sn. In our tests it moved some heavy elements' by next to nothing, and Bi's in Bi₂Se₃ by over half."], "caution": "Some of these results are doubtful; see the notes after them.", "structure": {"cell": {"a": 3.261, "c": 14.204}, "sites": [["Sc", "2g", 0, 0, 0.328], ["Sc", "2h", "1/3", "2/3", 0.1574], ["Zn", "1a", 0, 0, 0], ["Sn", "1d", "1/3", "2/3", 0.5], ["N", "2i", "2/3", "1/3", 0.2475]], "relaxed_in": "r²SCAN", "starting_structure": "a calculated one from the Open Quantum Materials Database"}, "values": {"sites": {"Sc1": {"Vzz_1e21_V_per_m2": 1.4, "asymmetry": 0.0, "Vzz_axis": "along c", "isotope": "45Sc", "quadrupole_coupling_size_MHz": 7.43, "highest_NQR_line_MHz": 1.59}, "Sc2": {"Vzz_1e21_V_per_m2": 0.72, "asymmetry": 0.0, "Vzz_axis": "along c", "isotope": "45Sc", "quadrupole_coupling_size_MHz": 3.85, "highest_NQR_line_MHz": 0.825}, "Zn": {"Vzz_1e21_V_per_m2": -10.1, "asymmetry": 0.0, "isotope": "67Zn", "quadrupole_coupling_size_MHz": 29.7, "highest_NQR_line_MHz": 8.9}, "Sn": {"Vzz_1e21_V_per_m2": -32.6, "asymmetry": 0.0}, "N": {"Vzz_1e21_V_per_m2": 0.18, "asymmetry": 0.0, "isotope": "14N", "quadrupole_coupling_size_MHz": 0.088, "highest_NQR_line_MHz": 0.066}}}, "ground_state": {"method": "r²SCAN", "program": "dft", "energy_above_hull_meV_per_atom": 137, "magnetic_order": "none"}, "notes_on_the_results": {"notes": ["At Zn, Sn and N, a coarser mesh of k-points may change the gradient by up to a quarter, or by 0.04 × 10²¹ V/m² where it is small."]}, "run_times": {"this_property": ["r²SCAN single point with electric field gradients (8 atoms, 3,750 k-points): 21 s on 16 vCPUs (Intel Xeon).", "r²SCAN single point with electric field gradients (8 atoms, 1,815 k-points): 49 s on 4 vCPUs (Intel Xeon).", "Together these used 8.9 vCPU-minutes."]}}